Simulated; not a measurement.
{"material": "amorphous SiO₂/largely crystalline HfO₂ with an oxide layer of 75% Ba and 25% Sr", "family": "dipole layers between amorphous silica and largely crystalline hafnia", "design": {"dopant": "Sr", "codopant": "Ba", "share": 75}, "added_cations_1e14_per_cm2": {"Ba": 5.44, "Sr": 1.81}, "method": "Learned potentials made this structure. NEP89 quenched the two films, and PET-MAD relaxed them, and then, with every mass set to 25 u, melted the middle of the stack at 5000 K, held it at 3200 K for 4.5 ps, cooled it to 1400 K in 9 ps and then to 100 K, and relaxed it. r²SCAN at 500 eV (PAW, Γ point, dipole correction) then relaxed it for up to 12 steps, towards 0.12 eV/Å. Atoms tagged 0 stayed where the potentials put them, and those tagged 2 moved as one body. The undoped stacks' and crystalline oxides' values were calculated beforehand in the DFT code, with the same PAW files. A threshold shift is the vacuum step of a blank, which is the same stack with a layer of HfO₂, less this stack's.", "check_against_measurements": "This method missed its check: for six elements, differences between mean shifts were 0.32 V off, where 0.25 was allowed and predicting no change gives 0.44. That supports a large change's direction, and not its size. The other quantities are unchecked. No measured shift was compared for Ba. Measured with Sr alone, in other stacks: the most negative of five caps of unknown dose (Kirsch et al., Applied Physics Letters, 2008), whose shifts were 0.25 to 0.6 V in size (Sivasubramani et al., VLSI Symposium 2007).", "limits": "There is no silicon channel, gate metal or fixed charge, and the layer was put at the interface by hand. The potentials have no explicit long-range electrostatics. PET-MAD's energies favour large dipoles more than r²SCAN's do, so it probably exaggerates differences between layers. The slab's free faces can set its gap. The melt's height is fixed by an assumed volume for each oxide, which the added thickness mostly repeats.", "note": "This is one small glass. Its step scatters from glass to glass by 0.6 to 1.2 V, depending on the layer, so only the mean of many is a prediction. A state's shares are as the DFT code divides it among the atoms, and another division would give other shares.", "zero_of_the_shifts": "The blank only adds HfO₂ to HfO₂, which should shift nothing, yet its vacuum step lies 0.26 ± 0.05 V from that of the stack with no layer, for an unknown cause. So the zero of these shifts is unsure by about that much, and those from the blank were mostly more negative than the measured ones.", "threshold_shift_of_all_cells_V": {"mean": -1.369, "standard_error": 0.078, "cells": 128, "mean_from_the_stack_with_no_layer": -1.104}, "r2SCAN": {"vacuum_step_hafnia_less_silica_eV": 0.2, "slab_gap_eV": 3.603, "highest_filled_state_shares": {"O": 0.95, "Si": 0.02, "Hf": 0.02, "Ba": 0.01, "Sr": 0.0}, "lowest_empty_state_shares": {"O": 0.68, "Si": 0.2, "Hf": 0.0, "Ba": 0.09, "Sr": 0.03}, "threshold_shift_V": -1.845, "largest_force_left_eV_per_angstrom": 0.078, "dopants": {"Ba": {"effective_coordination_number": 5.67, "oxygen_bond_angstrom": 2.748, "share_of_its_oxygens_on_Si": 0.77, "share_of_its_oxygens_on_Hf": 0.4}, "Sr": {"effective_coordination_number": 5.04, "oxygen_bond_angstrom": 2.5, "share_of_its_oxygens_on_Si": 0.82, "share_of_its_oxygens_on_Hf": 0.36}}, "Si_O_Si_bridges": 38, "oxygens_on_one_Si": 19, "O_O_bonds": 0}, "structure_from_the_learned_potentials": {"cell_angstrom": [10.5, 10.5, 30.0], "elements": "O O O O O O Si Si Si O O O Si O Si Si Si Si O O O O O Si O O O Si O O Si O O O Si O O O Si O O Si O O O O O Si Si O Si O O O O O Si O O Si O Si O Si Si Si O O Si O O O O Hf Hf O Hf Hf O O Hf O O O Hf O O O O O O O Hf O Hf O O O O O Hf Hf O O O Hf Hf Hf O Hf O Hf O O O Hf O Hf O O O O O Hf O O O O O Hf O O Hf O Hf O O O Hf O O Hf Hf O Ba Ba Ba O Ba Sr Ba O O O O O Ba O Sr O", "tags": "1100110000001101000110000111010110110110110000010000101110000101010101111222211212222121212221212122212221121111211212122121111222121111111122121111111111111111", "positions_angstrom": [[9.095, 3.768, 11.804], [3.257, 5.868, 11.103], [2.245, 6.961, 6.172], [9.739, 0.756, 5.386], [0.612, 9.325, 10.076], [5.663, 10.162, 10.916], [4.377, 3.445, 6.954], [8.325, 4.834, 6.734], [2.793, 5.748, 7.1], [3.972, 4.904, 6.321], [1.731, 2.239, 9.024], [9.006, 8.667, 5.713], [3.573, 1.1, 17.137], [4.1, 8.204, 10.316], [6.05, 4.673, 8.962], [0.676, 9.793, 13.924], [5.438, 9.182, 6.79], [8.047, 7.608, 6.51], [8.058, 1.578, 7.156], [2.875, 2.129, 11.592], [2.267, 5.394, 17.055], [2.16, 9.079, 7.923], [0.265, 2.458, 6.962], [9.608, 6.411, 8.745], [4.755, 3.789, 8.514], [7.127, 4.15, 10.132], [7.51, 5.953, 12.219], [10.246, 10.218, 11.092], [3.973, 8.956, 6.114], [8.969, 3.357, 14.484], [6.451, 1.424, 7.034], [10.33, 9.539, 12.537], [3.658, 6.837, 18.579], [10.213, 9.863, 7.593], [8.197, 4.989, 11.178], [9.058, 0.56, 17.142], [1.187, 9.284, 5.515], [5.547, 6.092, 9.604], [1.623, 1.676, 12.556], [9.506, 5.06, 7.847], [9.165, 6.012, 10.245], [9.903, 3.834, 13.286], [5.422, 9.258, 8.433], [1.712, 4.614, 7.572], [3.032, 2.526, 6.84], [6.487, 8.022, 6.384], [5.645, 2.652, 6.322], [3.959, 6.61, 9.916], [9.346, 2.083, 6.296], [3.34, 6.514, 8.413], [2.411, 8.58, 6.387], [6.914, 4.845, 7.581], [10.2, 0.085, 14.934], [8.411, 7.38, 8.119], [8.778, 0.001, 10.657], [1.268, 8.436, 14.436], [2.368, 1.393, 10.206], [0.404, 7.352, 8.516], [8.251, 6.157, 5.797], [1.647, 2.975, 7.594], [6.047, 0.08, 6.23], [3.709, 6.181, 16.994], [5.942, 1.275, 8.567], [8.88, 10.08, 15.836], [10.173, 9.781, 5.972], [4.621, 9.684, 9.814], [8.738, 3.546, 5.812], [3.308, 0.206, 9.756], [0.667, 8.96, 8.536], [0.876, 1.025, 11.131], [1.844, 0.416, 13.504], [2.276, 0.075, 17.241], [3.743, 4.29, 19.125], [1.993, 4.425, 23.082], [8.99, 4.419, 23.088], [0.241, 0.283, 22.79], [0.246, 7.008, 24.183], [7.272, 7.988, 20.407], [5.553, 9.398, 20.961], [7.244, 5.534, 22.803], [8.994, 0.236, 19.188], [7.244, 0.285, 22.797], [5.495, 5.864, 24.614], [0.225, 3.005, 22.599], [3.742, 1.755, 24.183], [0.262, 6.656, 18.781], [1.991, 0.615, 24.6], [0.736, 2.817, 13.176], [5.49, 3.053, 24.568], [1.957, 9.378, 20.966], [2.001, 8.308, 24.546], [3.76, 8.257, 22.595], [0.237, 1.756, 24.182], [7.204, 1.404, 18.924], [3.751, 7.01, 24.183], [0.364, 4.076, 18.942], [8.997, 8.306, 24.56], [5.168, 5.446, 17.071], [1.997, 5.868, 24.606], [1.984, 3.055, 24.549], [5.496, 9.67, 23.079], [0.196, 7.967, 20.454], [8.993, 0.61, 24.608], [3.746, 0.285, 22.788], [5.501, 8.306, 24.558], [7.244, 2.795, 20.485], [5.503, 0.199, 19.322], [5.496, 4.419, 23.091], [3.682, 7.29, 15.839], [3.719, 2.854, 20.513], [1.959, 4.17, 20.962], [5.585, 5.373, 19.139], [5.488, 0.61, 24.606], [9.068, 8.496, 16.13], [2.027, 6.876, 20.622], [7.24, 1.756, 24.19], [0.273, 9.367, 18.962], [8.992, 9.669, 23.081], [3.77, 9.493, 19.15], [8.999, 5.863, 24.612], [3.75, 3.006, 22.602], [7.26, 6.64, 18.762], [3.748, 5.532, 22.798], [1.934, 0.168, 19.349], [3.631, 1.546, 18.799], [5.543, 4.167, 20.947], [7.151, 4.067, 18.905], [8.984, 3.053, 24.566], [7.238, 3.003, 22.605], [1.994, 9.674, 23.075], [8.967, 9.402, 20.863], [0.242, 5.531, 22.797], [3.747, 8.022, 20.482], [2.027, 1.647, 20.77], [0.235, 2.78, 20.502], [8.983, 4.146, 20.827], [8.984, 1.625, 20.689], [7.143, 9.39, 18.899], [1.943, 5.396, 19.198], [5.455, 6.88, 20.548], [0.24, 8.256, 22.597], [7.248, 7.01, 24.19], [8.994, 5.378, 18.95], [7.25, 8.254, 22.6], [7.215, 8.149, 10.782], [6.054, 8.576, 16.527], [7.09, 2.375, 16.404], [8.987, 6.875, 20.606], [8.61, 6.141, 15.024], [7.018, 1.584, 10.531], [2.401, 6.378, 13.407], [7.431, 10.415, 15.235], [5.076, 0.4, 17.149], [9.052, 4.898, 17.063], [0.284, 1.403, 18.953], [5.421, 1.655, 20.703], [0.676, 2.844, 16.531], [0.047, 5.284, 13.534], [1.13, 8.243, 16.869], [3.284, 2.286, 16.15]]}, "structure_after_r2SCAN": {"cell_angstrom": [10.5, 10.5, 30.0], "elements": "O O O O O O Si Si Si O O O Si O Si Si Si Si O O O O O Si O O O Si O O Si O O O Si O O O Si O O Si O O O O O Si Si O Si O O O O O Si O O Si O Si O Si Si Si O O Si O O O O Hf Hf O Hf Hf O O Hf O O O Hf O O O O O O O Hf O Hf O O O O O Hf Hf O O O Hf Hf Hf O Hf O Hf O O O Hf O Hf O O O O O Hf O O O O O Hf O O Hf O Hf O O O Hf O O Hf Hf O Ba Ba Ba O Ba Sr Ba O O O O O Ba O Sr O", "tags": "1100110000001101000110000111010110110110110000010000101110000101010101111222211212222121212221212122212221121111211212122121111222121111111122121111111111111111", "positions_angstrom": [[9.085, 3.742, 11.738], [3.276, 5.86, 11.101], [2.245, 6.961, 6.172], [9.739, 0.756, 5.386], [0.615, 9.336, 10.068], [5.652, 10.164, 10.92], [4.377, 3.445, 6.954], [8.325, 4.834, 6.734], [2.793, 5.748, 7.1], [3.972, 4.904, 6.321], [1.731, 2.239, 9.024], [9.006, 8.667, 5.713], [3.472, 1.141, 16.959], [4.095, 8.206, 10.299], [6.05, 4.673, 8.962], [0.645, 9.761, 13.859], [5.438, 9.182, 6.79], [8.047, 7.608, 6.51], [8.058, 1.578, 7.156], [2.874, 2.111, 11.594], [2.151, 5.42, 16.864], [2.16, 9.079, 7.923], [0.265, 2.458, 6.962], [9.608, 6.411, 8.745], [4.755, 3.789, 8.514], [7.126, 4.142, 10.109], [7.476, 5.924, 12.192], [10.224, 10.254, 11.042], [3.973, 8.956, 6.114], [8.882, 3.252, 14.381], [6.451, 1.424, 7.034], [10.245, 9.587, 12.488], [3.489, 6.892, 18.391], [10.213, 9.863, 7.593], [8.188, 4.976, 11.154], [8.872, 0.537, 16.984], [1.187, 9.284, 5.515], [5.552, 6.094, 9.594], [1.615, 1.666, 12.557], [9.506, 5.06, 7.847], [9.16, 6.016, 10.24], [9.846, 3.792, 13.246], [5.422, 9.258, 8.433], [1.712, 4.614, 7.572], [3.032, 2.526, 6.84], [6.487, 8.022, 6.384], [5.645, 2.652, 6.322], [3.967, 6.611, 9.918], [9.346, 2.083, 6.296], [3.34, 6.514, 8.413], [2.411, 8.58, 6.387], [6.914, 4.845, 7.581], [10.19, 0.04, 14.894], [8.411, 7.38, 8.119], [8.778, 0.04, 10.536], [1.212, 8.37, 14.302], [2.365, 1.39, 10.206], [0.404, 7.352, 8.516], [8.251, 6.157, 5.797], [1.647, 2.975, 7.594], [6.047, 0.08, 6.23], [3.598, 6.199, 16.848], [5.942, 1.275, 8.567], [8.807, 10.025, 15.698], [10.173, 9.781, 5.972], [4.617, 9.685, 9.813], [8.738, 3.546, 5.812], [3.306, 0.21, 9.739], [0.667, 8.96, 8.536], [0.87, 1.036, 11.104], [1.824, 0.375, 13.456], [2.166, 0.129, 17.069], [3.628, 4.338, 18.967], [1.868, 4.454, 22.918], [8.865, 4.448, 22.924], [0.116, 0.313, 22.627], [0.121, 7.038, 24.02], [7.146, 8.008, 20.251], [5.428, 9.424, 20.793], [7.119, 5.563, 22.64], [8.872, 0.248, 19.045], [7.119, 0.314, 22.634], [5.37, 5.894, 24.451], [0.1, 3.035, 22.436], [3.617, 1.785, 24.019], [0.14, 6.672, 18.628], [1.866, 0.645, 24.437], [0.713, 2.81, 13.14], [5.365, 3.082, 24.404], [1.834, 9.408, 20.793], [1.876, 8.338, 24.383], [3.635, 8.287, 22.431], [0.112, 1.786, 24.019], [7.086, 1.416, 18.783], [3.626, 7.04, 24.019], [0.257, 4.095, 18.791], [8.872, 8.335, 24.397], [5.06, 5.474, 16.931], [1.872, 5.898, 24.443], [1.859, 3.084, 24.386], [5.371, 9.7, 22.915], [0.078, 7.992, 20.298], [8.868, 0.64, 24.444], [3.62, 0.314, 22.625], [5.376, 8.336, 24.394], [7.118, 2.806, 20.337], [5.38, 0.223, 19.17], [5.371, 4.449, 22.927], [3.617, 7.292, 15.67], [3.597, 2.89, 20.351], [1.838, 4.198, 20.792], [5.487, 5.384, 18.992], [5.362, 0.64, 24.442], [9.034, 8.459, 16.046], [1.909, 6.9, 20.464], [7.115, 1.786, 24.026], [0.164, 9.391, 18.8], [8.867, 9.699, 22.917], [3.646, 9.524, 18.979], [8.874, 5.892, 24.448], [3.625, 3.035, 22.438], [7.154, 6.653, 18.605], [3.623, 5.562, 22.634], [1.814, 0.203, 19.181], [3.51, 1.596, 18.612], [5.425, 4.193, 20.78], [7.03, 4.072, 18.75], [8.858, 3.083, 24.402], [7.113, 3.033, 22.441], [1.869, 9.704, 22.911], [8.841, 9.421, 20.689], [0.117, 5.56, 22.634], [3.617, 8.062, 20.326], [1.912, 1.672, 20.595], [0.116, 2.798, 20.347], [8.862, 4.171, 20.655], [8.865, 1.645, 20.539], [7.006, 9.4, 18.735], [1.819, 5.422, 19.045], [5.32, 6.912, 20.361], [0.115, 8.285, 22.434], [7.123, 7.04, 24.026], [8.881, 5.383, 18.824], [7.125, 8.284, 22.436], [7.232, 8.173, 10.838], [5.932, 8.581, 16.399], [6.981, 2.354, 16.288], [8.868, 6.898, 20.45], [8.503, 6.13, 14.984], [6.996, 1.596, 10.584], [2.363, 6.232, 13.475], [7.402, 10.287, 14.972], [4.974, 0.431, 16.984], [8.934, 4.828, 16.938], [0.147, 1.426, 18.787], [5.286, 1.68, 20.542], [0.536, 2.82, 16.43], [-0.054, 5.249, 13.52], [1.066, 8.246, 16.756], [3.209, 2.312, 15.943]]}, "run_times": ["melt and quench of 2 cells with the learned potential PET-MAD, 64 runs (160 atoms): 3,698 to 8,943 s each on 4 vCPUs (AMD EPYC, Intel Xeon).", "r²SCAN relaxation, 128 runs (160 atoms): 133 to 767 s each on 16 vCPUs (AMD EPYC, Intel Xeon).", "HSE06 single point, 4 runs (160 atoms): 456 to 1,087 s each on 16 vCPUs (AMD EPYC, Intel Xeon)."]}